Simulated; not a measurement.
{"formula": "CdBeSe2", "space_group": "P-4m2", "property": "effective masses", "method": {"name": "r²SCAN without spin–orbit coupling or phonons, as the bare bands' conductivity masses, averaged over each edge's carriers at 300 K", "program": "The DFT code and BoltzTraP2 26.3.1", "known_error": "In our tests against HSE06 with spin–orbit coupling, r²SCAN's mean masses were 8% off for the electrons of 12 semiconductors and 13% off for the holes of nine, which were mostly too light."}, "notes": ["A carrier's mass is the harmonic mean over directions.", "The distance to the next band is the least at one k-point, among the states within 0.1 eV of the edge.", "Spin–orbit coupling splits a degenerate valence top, and can make the holes' density-of-states mass lighter.", "The remaining notes are on the crystal's structure and ground state.", "The gap in r²SCAN is typically 20 to 30% too narrow, by our tests."], "structure": {"cell": {"a": 3.912, "c": 5.873}, "sites": [["Cd", "1a", 0, 0, 0], ["Be", "1c", 0.5, 0.5, 0.5], ["Se", "2g", 0, 0.5, 0.2974]], "relaxed_in": "r²SCAN", "starting_structure": "a calculated one from the Open Quantum Materials Database"}, "values": {"electron_mass_mₑ": 0.18, "electron_masses_by_direction_mₑ": {"in the ab plane": 0.17, "along c": 0.21}, "electron_density_of_states_mass_mₑ": 0.18, "effective_density_of_conduction_states_at_300_K_per_cm3": 1.9e+18, "conduction_bottom_at": "Γ", "distance_to_the_next_conduction_band_eV": 1.27, "hole_mass_mₑ": 0.64, "hole_masses_by_direction_mₑ": {"in the ab plane": 0.6, "along c": 0.75}, "hole_density_of_states_mass_mₑ": 1.4, "effective_density_of_valence_states_at_300_K_per_cm3": 4.1e+19, "valence_top_at": "Γ", "distance_to_the_next_valence_band_eV": 0.0}, "ground_state": {"method": "r²SCAN", "program": "dft", "energy_above_hull_meV_per_atom": 78, "magnetic_order": "none"}, "notes_on_the_results": {"notes": ["Two bands meet at the valence top, to within 5 meV."]}, "run_times": {"this_property": ["r²SCAN single point with band energies, 6 runs (4 atoms, 96 k-points): from 8 s (bands at 72 k-points) to 14 s (bands at 320 k-points) on 4 vCPUs (AMD EPYC), summing to 63 s.", "BoltzTraP2, band interpolation and Boltzmann transport (4 atoms, 3 bands, 696 irreducible k-points): 27 s on 4 vCPUs (Intel Xeon).", "Together these used 6.0 vCPU-minutes."]}}